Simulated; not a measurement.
{"formula": "C12H16N4Na", "space_group": "C2/c", "property": "orbital make-up of the electronic states", "method": {"name": "r²SCAN+rVV10, with Löwdin's projections of the states", "program": "our DFT code", "known_error": "In our tests on 61 crystals, our DFT code and VASP agreed within 0.05 eV on a centre and 1 point on a share nine times in ten, but another choice of orbitals often changes a share by 10 to 60% of itself, and typically moves a centre by 0.1 eV, or by 0.3 for an early metal's d and 0.7 for a metal's p."}, "notes": ["Our DFT code projects the states on free atoms' orbitals, made orthogonal by Löwdin's method, and our own script averages over energy, so counts and shares are approximate.", "A shell's centre is the mean energy of the middle 80% of its filled states, over all its element's atoms, and its marks are the means around their 10% and 90% points. Its count includes its share of the bonds, so a formally empty shell has one too.", "What a shell has below the lowest energy that is counted, as in the 2s bands of N, O and F, is left out, so its count can be short.", "Energies are from the valence-band top, and states are counted down to −12 eV. A shell may have gaps between its marks, so its centre is a mean and needn't be a level. Weight in a distant band can pull a mark far out, and the centre too.", "The shares of the highest filled and the lowest empty state are means over any states that are degenerate with them. Those within 0.3 eV can differ, since a flatter band nearby can outweigh that state.", "The rest of the states lies in shells that aren't named, such as most elements' outer s, or in no orbital, as between the atoms. Most metals' empty p shells aren't projected on, so their neighbours' counts and shares take in part of that weight.", "The remaining notes are on the crystal's structure and ground state.", "r²SCAN+rVV10 can choose the wrong magnetic order, or give one to a crystal that really has none."], "caution": "The crystal's structure or ground state is in some doubt; see the notes after the results.", "values": {"filled_shells": {"C 2p": {"electrons_per_atom": 2.5, "centre_eV": -6.7, "lower_mark_eV": -9.7, "upper_mark_eV": -3.4}, "N 2p": {"electrons_per_atom": 3.6, "centre_eV": -5.88, "lower_mark_eV": -9.7, "upper_mark_eV": -3.2}, "H 1s": {"electrons_per_atom": 0.6, "centre_eV": -7.63, "lower_mark_eV": -9.9, "upper_mark_eV": -4.7}}, "shares_within_0.3_eV_of_the_valence_band_top_percent": {"C 2p": 67, "N 2p": 28, "H 1s": 1, "the rest": 4}, "shares_within_0.3_eV_of_the_conduction_band_bottom_percent": {"C 2p": 65, "N 2p": 29, "H 1s": 1, "the rest": 5}, "shares_of_the_highest_filled_state_percent": {"C 2p": 67, "N 2p": 28, "H 1s": 1, "the rest": 4}, "shares_of_the_lowest_empty_state_percent": {"C 2p": 67, "N 2p": 27, "H 1s": 1, "the rest": 6}}, "structure": {"cell": {"a": 13.345, "b": 9.553, "c": 10.277, "beta": 112.15}, "sites": [["Na", "4e", 0, 0.1108, 0.25], ["C", "8f", 0.0038, 0.4456, 0.3256], ["C", "8f", 0.1339, 0.18, 0.7009], ["C", "8f", 0.1399, 0.008, 0.0676], ["C", "8f", 0.1888, 0.2635, 0.6408], ["C", "8f", 0.1958, 0.0656, 0.5017], ["C", "8f", 0.222, 0.2094, 0.5338], ["N", "8f", 0.0495, 0.3223, 0.1447], ["N", "8f", 0.1066, 0.0445, 0.6668], ["H", "8f", 0.0288, 0.3132, 0.0393], ["H", "8f", 0.03, 0.4552, 0.655], ["H", "8f", 0.0889, 0.4427, 0.3961], ["H", "8f", 0.1098, 0.223, 0.7829], ["H", "8f", 0.1314, 0.3333, 0.1885], ["H", "8f", 0.1198, 0.1169, 0.0399], ["H", "8f", 0.2077, 0.37, 0.6784], ["H", "8f", 0.2178, 0.0118, 0.4237]], "relaxed_in": "r²SCAN+rVV10", "starting_structure": "a measured one from the Crystallography Open Database"}, "ground_state": {"method": "r²SCAN+rVV10", "program": "our DFT code", "energy_above_hull_meV_per_atom": 154, "magnetic_order": "antiferromagnetic"}, "notes_on_the_results": {"notes": ["The remaining notes are on the crystal's structure and ground state.", "Its volume ends 5% smaller than in the measured structure from which it began.", "Each spin is spread over several atoms or lies between them. The spin density's absolute value adds up to 1.13 μB per formula unit, and the moments within atomic spheres, without their signs, to 0.36. The state that counts as parallel spins has a net moment of 1.00 μB per formula unit.", "Where a spin is spread over several atoms, as here, the gap in r²SCAN+rVV10 was typically about half of HSE06's in our tests."]}, "run_times": {"this_property": ["Our DFT code, r²SCAN+rVV10 single point with density of states (132 atoms, 3×3×3 k-mesh, 180-point k-mesh for the density of states, spin-polarised): 6.3 min on 16 vCPUs (Intel Xeon)."]}}